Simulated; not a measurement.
{"formula": "Na3SmDy2Se6", "space_group": "C2/m", "property": "band gap", "method": {"name": "HSE06, without phonons or spin–orbit coupling", "program": "our DFT code", "known_error": "In our tests on six semiconductors with 4f electrons in the core, HSE06's gap was narrower than the measured one, mostly an edge of absorption, by 0.35 eV on average and by up to 0.6."}, "notes": ["HSE06's band edges were sought on its k-mesh, at points where the ground state's bands lie at or near their edges, and where its own levels pointed to a narrower gap. So a place that symmetry doesn't fix is usually taken from those bands, and is only rough.", "Real 4f levels can lie within the gap, and absorb light below it.", "Coordinates of k are in the reciprocal axes of the conventional cell.", "The remaining notes are on the crystal's structure and ground state.", "Sm and Dy are calculated as trivalent, with their 4f electrons held in the core, so those moments and levels are left out. Their PAW files are pslibrary's, regenerated with an added f projector that was set by agreement with VASP.", "Sm's empty 4f level may really lie below the conduction band, and narrow the gap."], "structure": {"cell": {"a": 7.157, "b": 12.392, "c": 7.27, "beta": 109.16}, "sites": [["Na", "2a", 0, 0, 0], ["Na", "4g", 0, 0.3343, 0], ["Sm", "2d", 0, 0.5, 0.5], ["Dy", "4h", 0, 0.1668, 0.5], ["Se", "4i", 0.2397, 0, 0.7345], ["Se", "8j", 0.2474, 0.3308, 0.7342]], "relaxed_in": "r²SCAN+rVV10", "starting_structure": "a calculated one from the Alexandria database"}, "values": {"band_gap_eV": 2.58, "gap_type": "indirect", "valence_top_at": "Γ", "conduction_bottom_at": "zone-boundary point k = (0, 1, 0)", "least_direct_gap_eV": 3.07, "least_direct_gap_at": "near k = (0, 0.83, 0)"}, "ground_state": {"method": "r²SCAN+rVV10", "program": "our DFT code", "energy_above_hull_meV_per_atom": 1, "band_gap_eV": 2.14, "magnetic_order_without_4f_moments": "none"}, "run_times": {"this_property": ["Our DFT code, HSE06 single point with band energies (12 atoms, 36 k-points, bands at 4 k-points): 2.8 min on 16 vCPUs (Intel Xeon)."]}}